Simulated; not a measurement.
{"formula": "CrV2O6", "space_group": "P-1", "property": "Bader charges", "method": {"name": "r²SCAN+U (U = 1 eV on Cr and 1 eV on V), with Bader's analysis of the density", "program": "our DFT code", "known_error": "In our tests on over 100 crystals, our DFT code's and VASP's mean charges of an element differed by 0.01 e in the median, and by about 0.3 e at most, in perchlorates, where our DFT code's match a calculation with all the electrons."}, "notes": ["Sites are numbered by element in the order of the structure's list, and are given only where an element's atoms differ by 0.05 e or more.", "A Bader charge is not an oxidation state: in a salt it's usually smaller, and in an alloy it also counts how the atoms share the space.", "Our own script averages the atoms' charges, and gives any maximum of the density on a bond between two like atoms of a non-metal or metalloid to those atoms.", "The remaining notes are on the crystal's structure and ground state.", "In our tests on oxides, the gap in r²SCAN with a U missed measured ones by 0.5 eV on average, and was about as often too wide as too narrow.", "r²SCAN+U can choose the wrong magnetic order, or give one to a crystal that really has none.", "With a U, an order of the d orbitals can distort a crystal far more than it really does."], "caution": "The crystal's structure or ground state is in some doubt; see the notes after the results.", "values": {"mean_charges_e": {"Cr": 1.95, "V": 2.23, "O": -1.07}, "charges_of_unlike_sites_e": {"V1": 2.31, "V2": 2.16, "O1": -1.15, "O2": -1.08, "O3": -0.97, "O4": -0.98, "O5": -1.08, "O6": -1.15}, "mean_basin_volumes_Å3": {"Cr": 8.0, "V": 7.6, "O": 14.6}}, "structure": {"cell": {"a": 5.13, "b": 6.406, "c": 7.871, "alpha": 66.03, "beta": 84.32, "gamma": 72.82}, "sites": [["Cr", "2i", 0.0032, 0.2658, 0.4969], ["V", "2i", 0.426, 0.7453, 0.7917], ["V", "2i", 0.4595, 0.23, 0.8127], ["O", "2i", 0.1876, 0.3891, 0.624], ["O", "2i", 0.1936, 0.9068, 0.6113], ["O", "2i", 0.2579, 0.7844, 0.3047], ["O", "2i", 0.2661, 0.293, 0.2986], ["O", "2i", 0.3345, 0.4846, 0.8915], ["O", "2i", 0.3731, 0.9322, 0.9171]], "relaxed_in": "r²SCAN+U (U = 1 eV on Cr and 1 eV on V)", "starting_structure": "a calculated one from the Alexandria database"}, "ground_state": {"method": "r²SCAN+U", "program": "our DFT code", "energy_above_hull_meV_per_atom": 53, "magnetic_order": "antiferromagnetic", "kind_of_order_is_decided_in_this_method": false}, "notes_on_the_results": {"notes": ["The remaining notes are on the crystal's structure and ground state.", "The crystal's relaxation began in space group C2/m with 9 atoms in the primitive cell, and didn't keep that symmetry.", "Another structure of this formula, one built by analogy with a form of CrTa₂O₆, in space group Pc, lies 22 meV per atom below the crystal.", "Against the structure on which the magnetic orders were first compared, the lowest one's relaxation shifts atoms by up to 0.17 Å."]}, "run_times": {"this_property": ["Our DFT code, r²SCAN+U single point with Bader charges (36 atoms, 108 k-points, spin-polarised): 1.9 min on 16 vCPUs (Intel Xeon)."]}}